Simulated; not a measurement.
{"formula": "Dy4GaSbS9", "space_group": "Aea2", "property": "the gap in a hybrid whose exact exchange follows the crystal's screening at every distance", "method": {"name": "a range-separated dielectric-dependent hybrid, starting from the crystal as relaxed in r²SCAN", "program": "dft", "run_in": "DD-RSH-CAM", "in_general": "DD-RSH-CAM (Chen et al., 2018, Phys. Rev. Materials 2, 073803) has full exact exchange at short range, and at long range a share 1/ε∞, by r²SCAN. Elements beyond Ni bring spin–orbit coupling, except beside some lanthanides. Zero-point motion is omitted. On 37 semiconductors without O or Cu, at measured cells, its mean error was 0.16 eV, and plain HSE06's 0.22. Many oxides' gaps are 0.5 to 1 eV too wide. The DFT code gives the permittivity, the screening and the levels. Our own scripts fit the range, and find the band edges, taking levels between the k-mesh's points from a like hybrid of shorter range.", "caveats": ["Our PAW files hold the 4f electrons of Dy in the core, as those of a trivalent ion, so its 4f moments and levels are left out unless a method treats that shell by name."]}, "notes": ["The DFT code calculated the crystal as relaxed in r²SCAN, with no atom moved, and made its orbitals self-consistent in the dielectric-dependent hybrid DD-RSH-CAM. Here its share of exact exchange falls from 100% at short range to 13.9% at long range, and the rest is PBE's. The share is half way down when two electrons are 0.37 Å apart.", "The 4f electrons of Dy are held in the core, so this is the gap between the other bands, and any 4f level inside it is missed. The hybrid's stated error wasn't measured on such crystals.", "The DFT code can't include spin–orbit coupling with that core, and with Sb present the coupling may narrow the gap, by anything from next to nothing to some tenths of an eV or more."], "structure": {"cell": {"a": 13.488, "b": 13.842, "c": 14.099}, "sites": [["Dy", "8b", 0.0995, 0.1716, 0], ["Dy", "8b", 0.1039, 0.1093, 0.4534], ["Dy", "8b", 0.1865, 0.1659, 0.719], ["Dy", "8b", 0.1883, 0.3902, 0.4919], ["Ga", "8b", 0.0903, 0.3947, 0.2272], ["Sb", "8b", 0.1141, 0.4204, 0.7634], ["S", "4a", 0, 0, 0.0081], ["S", "4a", 0, 0, 0.6341], ["S", "8b", 0.014, 0.1928, 0.8197], ["S", "8b", 0.0695, 0.254, 0.575], ["S", "8b", 0.0819, 0.0945, 0.257], ["S", "8b", 0.0996, 0.4093, 0.9366], ["S", "8b", 0.1886, 0.3005, 0.1322], ["S", "8b", 0.1968, 0.4866, 0.316], ["S", "8b", 0.2442, 0.2321, 0.3873], ["S", "8b", 0.2464, 0.0578, 0.0713]], "relaxed_in": "r²SCAN", "starting_structure": "a measured one from the Crystallography Open Database"}, "values": {"band_gap_by_DD-RSH-CAM_in_eV": 3.36, "excess_of_the_least_direct_gap_over_the_band_gap_by_DD-RSH-CAM_in_eV": 0.05, "electronic_permittivity_by_r²SCAN": 7.2, "inverse_range_of_the_screening_in_Å⁻¹": 1.28}, "notes_on_the_results": {"notes": ["The share at long range is the inverse of the electronic permittivity, which by perturbation theory in r²SCAN is 7.20, the mean of the principal values 6.81, 7.17 and 7.63.", "The inverse range, μ = 1.28 Å⁻¹, is fitted to the screening, as calculated at 2984 wavevectors in the random-phase approximation on r²SCAN's bands.", "Band gap in DD-RSH-CAM, without spin–orbit coupling: 3.36 eV, indirect, from a point near k = (0.35, 0.03, 0) to Γ. At their nearest, the two edges' k-points lie 0.16 Å⁻¹ apart. The least direct gap is 3.41 eV, at a point near k = (0.28, 0.04, 0.06). Here k is in the reciprocal axes of the conventional cell."]}, "run_times": {"this_calculation": ["r²SCAN DFPT permittivity and Born charges with their ground state (60 atoms, 16 k-points, 144-point k-mesh for the field's response in a reduced basis): 62 min on 32 vCPUs (Intel Xeon).", "RPA@r²SCAN dielectric matrix at one q-point with its ground state (60 atoms, 1 k-point, 5,491 empty bands, 100 eV screening cutoff): 16 min on 16 vCPUs (AMD EPYC).", "DD-RSH-CAM single point (60 atoms, 4 k-points): 5.1 min on 32 vCPUs (AMD EPYC).", "DD-RSH-CAM's screened stand-in single point with band energies (60 atoms, 4 k-points, bands at 6 k-points): 21 min on 32 vCPUs (AMD EPYC).", "Together these used 51 vCPU-hours."]}}